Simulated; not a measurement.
{"formula": "BeInAlS4", "space_group": "I-4", "property": "effective masses", "method": {"name": "r²SCAN without spin–orbit coupling or phonons, as the bare bands' conductivity masses, averaged over each edge's carriers at 300 K", "program": "The DFT code and BoltzTraP2 26.3.1", "known_error": "We have no test on bands as narrow as its holes', whose masses depend strongly on the functional, and whose real carriers often hop as small polarons, while in our tests the electrons' masses of 12 semiconductors were 8% off HSE06's."}, "notes": ["A carrier's mass is the harmonic mean over directions.", "The distance to the next band is the least at one k-point, among the states within 0.1 eV of the edge.", "Coordinates of k are in the reciprocal axes of the conventional cell.", "The remaining notes are on the crystal's structure and ground state.", "The gap in r²SCAN is typically 20 to 30% too narrow, by our tests."], "caution": "Some of these results are doubtful; see the notes after them.", "structure": {"cell": {"a": 5.403, "c": 10.062}, "sites": [["Be", "2a", 0, 0, 0], ["In", "2c", 0, 0.5, 0.25], ["Al", "2d", 0, 0.5, 0.75], ["S", "8g", 0.2174, 0.252, 0.8886]], "relaxed_in": "r²SCAN", "starting_structure": "a calculated one from the Alexandria database"}, "values": {"electron_mass_mₑ": 0.31, "electron_masses_by_direction_mₑ": {"in the ab plane": 0.27, "along c": 0.47}, "electron_density_of_states_mass_mₑ": 0.31, "effective_density_of_conduction_states_at_300_K_per_cm3": 4.3e+18, "conduction_bottom_at": "Γ", "distance_to_the_next_conduction_band_eV": 0.76, "hole_mass_mₑ": 3.0, "hole_masses_by_direction_mₑ": {"in the ab plane": 3.2, "along c": 2.7}, "hole_density_of_states_mass_mₑ": 9.2, "effective_density_of_valence_states_at_300_K_per_cm3": 7e+20, "valence_top_at": "near k = (0.17, 0.5, 0)", "distance_to_the_next_valence_band_eV": 0.0}, "ground_state": {"method": "r²SCAN", "program": "dft", "energy_above_hull_meV_per_atom": 9, "magnetic_order": "none"}, "notes_on_the_results": {"notes": ["HSE06 puts the valence top at Γ, so the holes' masses may differ from these."]}, "run_times": {"this_property": ["r²SCAN single point with band energies, 3 runs (7 atoms, 75 k-points): from 4 s (bands at 1 k-point) to 16 s (bands at 111 k-points) on 4 vCPUs (Intel Xeon), summing to 30 s.", "r²SCAN single point with band energies, 4 runs (7 atoms, 75 k-points): from 7 s to 11 s (both of those: bands at 320 k-points) on 16 vCPUs, summing to 38 s.", "BoltzTraP2, band interpolation and Boltzmann transport (7 atoms, 4 bands, 699 irreducible k-points): 35 s on 4 vCPUs (Intel Xeon).", "Together these used 14 vCPU-minutes."]}}